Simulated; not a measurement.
{"formula": "Y2CoRu3", "space_group": "R-3m", "property": "electric field gradients and quadrupole couplings", "method": {"name": "r²SCAN", "program": "dft", "known_error": "In our tests on 74 crystals, none a known magnet or with a U, 83 quadrupole couplings lay typically 10% from the measured ones, but small ones can be far off, and in four salts with nearly degenerate d orbitals Fe's Mössbauer splittings were mostly 1.6 to 3 times too large."}, "notes": ["The gradients are for atoms at rest. Vzz is the tensor's principal value of largest size. A coupling is the size of eQVzz/h, for the isotope's tabulated quadrupole moment Q (Stone, IAEA, INDC(NDS)-0833, 2021).", "The gradients are those of the magnetic state, whose order, uneven filling of the orbitals or slight distortion can give a site a gradient or an asymmetry that the structure's symmetry forbids. Where it makes a site's atoms differ, the largest is given. An NQR line leaves out the hyperfine field of that order, which would split it.", "The remaining notes are on the crystal's structure and ground state.", "r²SCAN puts the magnetic metals Cr, Fe and Co too low in energy beside many of their compounds, so one that has been made can seem unstable, most of all where that element is among its competing phases.", "r²SCAN can give a metal moments that are too large, or that the real one lacks, and can choose the wrong order."], "caution": "Some of these results are doubtful; see the notes after them.", "values": {"sites": {"Y": {"Vzz_1e21_V_per_m2": -1.35, "asymmetry": 0.0}, "Co": {"Vzz_1e21_V_per_m2": -3.82, "asymmetry": 0.0, "Vzz_axis": "along c", "isotope": "59Co", "quadrupole_coupling_size_MHz": 38.8, "highest_NQR_line_MHz": 8.31}, "Ru": {"Vzz_1e21_V_per_m2": 3.77, "asymmetry": 0.39, "isotope": "101Ru", "quadrupole_coupling_size_MHz": 41.9, "highest_NQR_line_MHz": 12.2}}}, "structure": {"cell": {"a": 5.273, "c": 12.816}, "sites": [["Y", "6c", 0, 0, 0.3756], ["Co", "3a", 0, 0, 0], ["Ru", "9d", 0.5, 0, 0.5]], "relaxed_in": "r²SCAN", "starting_structure": "a calculated one from the Materials Project"}, "ground_state": {"method": "r²SCAN", "program": "dft", "energy_above_hull_meV_per_atom": 12, "magnetic_order": "ferromagnetic"}, "notes_on_the_results": {"notes": ["By Löwdin's projections, Co's d orbitals hold 7.70 electrons, and dxy + dx²−y² − (dxz + dyz)/2 − dz² is +0.08, with z along the axis of Vzz. These counts move charge from anions to cations, so they compare only between sites with like neighbours, and to about 0.03 electron. A positive imbalance makes Vzz more positive, but uneven p orbitals, which aren't counted, often outweigh it.", "At Y and Ru, a coarser mesh of k-points may change the gradient by up to a quarter, or by 0.04 × 10²¹ V/m² where it is small."]}, "run_times": {"this_property": ["r²SCAN single point with electric field gradients, 2 runs (6 atoms, spin-polarised): 32 s (12×12×12 k-mesh) and 69 s (16×16×16 k-mesh) on 16 vCPUs (AMD EPYC).", "r²SCAN single point (6 atoms, 1,024 k-points, spin-polarised): 56 s on 4 vCPUs (AMD EPYC).", "Together these used 31 vCPU-minutes."]}}